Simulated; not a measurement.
{"formula": "Sc3IrO6", "space_group": "R-3", "property": "dielectric response", "method": {"name": "r²SCAN perturbation theory, at 0 K", "program": "dft"}, "notes": ["The indices and the reflectance, at normal incidence, hold well below the gap and above the vibrations, and the polarisability is by Clausius and Mossotti's relation. A single permittivity is a mean over directions, and the single index and the reflectance follow from the mean electronic permittivity. The principal indices are listed lowest first, and the birefringence is their spread.", "Tensors have x along a and y in the plane of a and b, and a Born tensor is that of the atom at its site's listed position, with a row for each direction of the field. An element's sites are numbered in the structure's order.", "The listed frequencies are harmonic, at Γ and transverse, with each degenerate set given once. Stability away from Γ wasn't calculated.", "The values leave out spin–orbit coupling.", "The remaining notes are on the crystal's structure and ground state.", "In our tests on compounds of Rh, Ir, Pd, Pt or Au with oxygen or a halogen, the gap in r²SCAN was typically 30 to 50% narrower than HSE06's, which may itself be too wide.", "With spin–orbit coupling a gap in r²SCAN is usually too narrow, so it needn't be nearer the real one than the gap without."], "values": {"static_permittivity": 14.0, "electronic_permittivity": 5.07, "ionic_permittivity": 8.95, "refractive_index": 2.25, "principal_refractive_indices": [2.249, 2.254, 2.254], "birefringence": 0.005, "reflectance_below_the_gap": 0.148, "electronic_polarisability_Å3_per_formula_unit": 16.1, "static_permittivity_tensor": [[14.4, 0, 0], [0, 14.4, 0], [0, 0, 13.3]], "electronic_permittivity_tensor": [[5.08, 0, 0], [0, 5.08, 0], [0, 0, 5.06]], "born_charges_e": [{"site": "Sc", "mean": 3.95, "tensor": [[3.99, -0.03, 0.04], [0.01, 3.97, -0.06], [-0.3, 0.05, 3.87]]}, {"site": "Ir1", "mean": 1.57, "tensor": [[1.15, 0.02, 0], [-0.02, 1.15, 0], [0, 0, 2.41]]}, {"site": "Ir2", "mean": 1.74, "tensor": [[2.11, 0.14, 0], [-0.14, 2.11, 0], [0, 0, 0.99]]}, {"site": "O1", "mean": -2.27, "tensor": [[-1.79, 0.15, -0.11], [0.2, -2.29, 0.66], [0.08, 0.42, -2.72]]}, {"site": "O2", "mean": -2.23, "tensor": [[-2.26, 0.19, -0.27], [0.16, -2.71, 0.45], [-0.28, 0.64, -1.72]]}], "infrared_active_frequencies_cm-1": [121, 126, 175, 191, 204, 209, 312, 328, 333, 373, 394, 403, 422, 443, 473, 484, 522, 526, 568, 615], "permittivity_that_each_adds": [0.03, 0.13, 0.67, 0.13, 0.75, 1.08, 0.42, 0.51, 0.01, 0.82, 0.14, 0.5, 0.04, 1.32, 0.7, 0.61, 0.29, 0.51, 0.16, 0.13], "other_optical_frequencies_cm-1": [195, 206, 242, 254, 310, 311, 328, 355, 371, 385, 415, 441, 455, 527, 606, 631, 655, 676], "highest_polar_longitudinal_frequency_cm-1": 698}, "structure": {"cell": {"a": 8.851, "c": 10.367}, "sites": [["Sc", "18f", 0.0425, 0.2665, 0.2057], ["Ir", "3a", 0, 0, 0], ["Ir", "3b", 0, 0, 0.5], ["O", "18f", 0.0212, 0.2148, 0.4011], ["O", "18f", 0.0275, 0.1861, 0.8694]], "relaxed_in": "r²SCAN", "starting_structure": "a calculated one from the Alexandria database"}, "ground_state": {"method": "r²SCAN", "program": "dft", "energy_above_hull_meV_per_atom": 74, "magnetic_order": "none"}, "notes_on_the_results": {"notes": ["Of the 8.95 that the ions add to the mean permittivity, 1.32 comes from the vibration at 443 cm⁻¹ (kinetic energy 85% O), 1.08 from that at 209 cm⁻¹ (57% Sc, 25% Ir and 18% O) and 0.82 from that at 373 cm⁻¹ (84% O and 14% Sc). The lowest vibration that adds 0.1 or more is at 126 cm⁻¹ (75% Ir, 15% O and 10% Sc), and adds 0.13. The polar vibrations' mean frequency, weighted by what each adds and taken over inverse squares, is 282 cm⁻¹.", "The lowest optical vibration's kinetic energy is 77% Ir and 16% O, and the highest one's 99% O.", "The structure's symmetry forbids piezoelectricity."], "on_the_method": {"known_error": "In our tests against measurements, in r²SCAN, electronic permittivities over 5, in transition metals' compounds, were typically 16% too high (12 crystals), and static ones under 20 in those compounds were 13% off (10, mostly measured at room temperature)."}}, "run_times": {"this_property": ["r²SCAN DFPT Γ-point phonons, permittivity and Born charges with their ground state (20 atoms, 81 k-points, further k-points of its own for the field's response): 77 s on 16 vCPUs (AMD EPYC)."]}}